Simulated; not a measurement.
{"formula": "C12H8Cl2N2O5", "space_group": "P-1", "property": "electric field gradients and quadrupole couplings", "method": {"name": "r²SCAN+rVV10", "program": "dft", "known_error": "In our tests on 74 crystals, 83 quadrupole couplings of various elements lay typically 10% from the measured ones, and within 25% four times in five, though small ones can be far off."}, "notes": ["The gradients are for atoms at rest. Vzz is the tensor's principal value of largest size. A coupling is the size of eQVzz/h, for the isotope's tabulated quadrupole moment Q (Stone, IAEA, INDC(NDS)-0833, 2021). A site's number counts its element's sites in the structure's order.", "Our tests had no ²H, and no ¹⁴N in a molecule. Where water or a CH₃, NH₃ or NH₄ group turns, a measured coupling is an average, and can be far smaller."], "caution": "Some of these results are doubtful; see the notes after them.", "values": {"sites": {"C1": {"Vzz_1e21_V_per_m2": -2.92, "asymmetry": 0.1}, "C2": {"Vzz_1e21_V_per_m2": 2.3, "asymmetry": 0.76}, "C3": {"Vzz_1e21_V_per_m2": 2.91, "asymmetry": 0.3}, "C4": {"Vzz_1e21_V_per_m2": 2.67, "asymmetry": 0.23}, "C5": {"Vzz_1e21_V_per_m2": 3.07, "asymmetry": 0.1}, "C6": {"Vzz_1e21_V_per_m2": -3.17, "asymmetry": 0.55}, "C7": {"Vzz_1e21_V_per_m2": -3.08, "asymmetry": 0.63}, "C8": {"Vzz_1e21_V_per_m2": -2.44, "asymmetry": 0.86}, "C9": {"Vzz_1e21_V_per_m2": 3.28, "asymmetry": 0.26}, "C10": {"Vzz_1e21_V_per_m2": 3.36, "asymmetry": 0.61}, "C11": {"Vzz_1e21_V_per_m2": 2.46, "asymmetry": 0.3}, "C12": {"Vzz_1e21_V_per_m2": 3.27, "asymmetry": 0.3}, "H1": {"Vzz_1e21_V_per_m2": 2.84, "asymmetry": 0.07, "isotope": "2H", "quadrupole_coupling_size_MHz": 0.196, "highest_NQR_line_MHz": 0.151}, "H2": {"Vzz_1e21_V_per_m2": 2.84, "asymmetry": 0.06, "isotope": "2H", "quadrupole_coupling_size_MHz": 0.197, "highest_NQR_line_MHz": 0.15}, "H3": {"Vzz_1e21_V_per_m2": 3.62, "asymmetry": 0.12, "isotope": "2H", "quadrupole_coupling_size_MHz": 0.25, "highest_NQR_line_MHz": 0.195}, "H4": {"Vzz_1e21_V_per_m2": 2.8, "asymmetry": 0.05, "isotope": "2H", "quadrupole_coupling_size_MHz": 0.194, "highest_NQR_line_MHz": 0.148}, "H5": {"Vzz_1e21_V_per_m2": 1.68, "asymmetry": 0.16, "isotope": "2H", "quadrupole_coupling_size_MHz": 0.116, "highest_NQR_line_MHz": 0.092}, "H6": {"Vzz_1e21_V_per_m2": 2.76, "asymmetry": 0.06, "isotope": "2H", "quadrupole_coupling_size_MHz": 0.191, "highest_NQR_line_MHz": 0.146}, "H7": {"Vzz_1e21_V_per_m2": 2.83, "asymmetry": 0.05, "isotope": "2H", "quadrupole_coupling_size_MHz": 0.196, "highest_NQR_line_MHz": 0.149}, "H8": {"Vzz_1e21_V_per_m2": 2.86, "asymmetry": 0.09, "isotope": "2H", "quadrupole_coupling_size_MHz": 0.198, "highest_NQR_line_MHz": 0.153}, "O1": {"Vzz_1e21_V_per_m2": -22.0, "asymmetry": 0.67, "isotope": "17O", "quadrupole_coupling_size_MHz": 13.6, "highest_NQR_line_MHz": 3.8}, "O2": {"Vzz_1e21_V_per_m2": 15.5, "asymmetry": 0.66, "isotope": "17O", "quadrupole_coupling_size_MHz": 9.61, "highest_NQR_line_MHz": 2.69}, "O3": {"Vzz_1e21_V_per_m2": 12.1, "asymmetry": 0.04, "isotope": "17O", "quadrupole_coupling_size_MHz": 7.48, "highest_NQR_line_MHz": 2.24}, "O4": {"Vzz_1e21_V_per_m2": -21.1, "asymmetry": 0.74, "isotope": "17O", "quadrupole_coupling_size_MHz": 13.0, "highest_NQR_line_MHz": 3.6}, "O5": {"Vzz_1e21_V_per_m2": -14.6, "asymmetry": 0.1, "isotope": "17O", "quadrupole_coupling_size_MHz": 9.02, "highest_NQR_line_MHz": 2.7}, "N1": {"Vzz_1e21_V_per_m2": -7.7, "asymmetry": 0.04, "isotope": "14N", "quadrupole_coupling_size_MHz": 3.8, "highest_NQR_line_MHz": 2.89}, "N2": {"Vzz_1e21_V_per_m2": -2.43, "asymmetry": 0.18, "isotope": "14N", "quadrupole_coupling_size_MHz": 1.2, "highest_NQR_line_MHz": 0.955}, "Cl1": {"Vzz_1e21_V_per_m2": 35.0, "asymmetry": 0.19, "Vzz_axis": "towards a neighbouring C", "isotope": "35Cl", "quadrupole_coupling_size_MHz": 69.2, "highest_NQR_line_MHz": 34.8}, "Cl2": {"Vzz_1e21_V_per_m2": 36.7, "asymmetry": 0.14, "Vzz_axis": "towards a neighbouring C", "isotope": "35Cl", "quadrupole_coupling_size_MHz": 72.4, "highest_NQR_line_MHz": 36.3}}}, "structure": {"cell": {"a": 6.022, "b": 9.842, "c": 10.939, "alpha": 83.42, "beta": 75.35, "gamma": 77.08}, "sites": [["C", "2i", -0.0107, 0.3975, 0.3098], ["C", "2i", 0.0491, 0.2904, 0.3988], ["C", "2i", 0.1077, 0.5075, 0.2891], ["C", "2i", 0.2145, 0.1137, 0.0829], ["C", "2i", 0.2792, 0.5052, 0.3538], ["C", "2i", 0.2949, 0.001, 0.1596], ["C", "2i", 0.3277, 0.2255, 0.0588], ["C", "2i", 0.3284, 0.3929, 0.4381], ["C", "2i", 0.4167, 0.8802, 0.8087], ["C", "2i", 0.4225, 0.1184, 0.7041], ["C", "2i", 0.4796, 0.0027, 0.2153], ["C", "2i", 0.4868, 0.769, 0.8895], ["H", "2i", 0.0637, 0.593, 0.2224], ["H", "2i", 0.0688, 0.115, 0.0415], ["H", "2i", 0.2086, 0.5321, 0.8076], ["H", "2i", 0.2793, 0.877, 0.7623], ["H", "2i", 0.2992, 0.1623, 0.5532], ["H", "2i", 0.3742, 0.5896, 0.3371], ["H", "2i", 0.4041, 0.6794, 0.9103], ["H", "2i", 0.4618, 0.3839, 0.4906], ["O", "2i", 0.044, 0.3539, 0.9617], ["O", "2i", 0.1759, 0.6127, 0.7492], ["O", "2i", 0.3685, 0.0777, 0.6076], ["O", "2i", 0.3691, 0.4258, 0.9309], ["O", "2i", 0.3925, 0.2392, 0.7308], ["N", "2i", 0.2133, 0.2878, 0.4598], ["N", "2i", 0.2412, 0.3429, 0.9782], ["Cl", "2i", 0.1006, 0.845, 0.5665], ["Cl", "2i", 0.1506, 0.8632, 0.1879]], "relaxed_in": "r²SCAN+rVV10", "starting_structure": "a measured one from the Crystallography Open Database"}, "ground_state": {"method": "r²SCAN+rVV10", "program": "dft", "energy_above_hull_meV_per_atom": 381, "magnetic_order": "none"}, "notes_on_the_results": {"notes": ["By Löwdin's projections, Cl1's p orbital along the axis of Vzz holds 1.26 electrons, and the two across it 1.92 each on average; Cl2's p orbital along the axis of Vzz holds 1.25 electrons, and the two across it 1.93 each on average. These counts move charge from anions to cations, so they compare only between sites with like neighbours, and to about 0.03 electron. In our tests such counts followed large changes of a gradient, but not always those of about 10%.", "Where the asymmetry is near 1, Vzz's sign and axis say little.", "The remaining notes are on the crystal's structure and ground state.", "Its volume ends 5% smaller than in the measured structure from which it began. The calculation leaves out thermal and zero-point expansion.", "In our tests on crystals of molecules, so narrow a gap in r²SCAN+rVV10 was typically 25 to 40% narrower than HSE06's, which may itself be too narrow."]}, "run_times": {"this_property": ["r²SCAN+rVV10 single point with electric field gradients (58 atoms, 72 k-points): 36 s on 16 vCPUs (Intel Xeon).", "r²SCAN+rVV10 single point (58 atoms, 72 k-points): 28 s on 16 vCPUs (AMD EPYC).", "Together these used 17 vCPU-minutes."]}}